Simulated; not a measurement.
{"formula": "NpPdBi", "space_group": "F-43m", "property": "relaxed structure and formation energy", "method": {"name": "r²SCAN+rVV10", "program": "dft", "known_error": "On compounds of Pa to Cm in our tests, with or without rVV10, it missed over 50 measured formation enthalpies by 0.07 to 0.08 eV per atom and 147 volumes by 2.2% on average."}, "notes": ["A learned potential took the relaxation's first steps, and DFT finished it. No distortion of lower symmetry was looked for, except any that an order of spins or orbitals brings, so the crystal may be unstable against one.", "The values with spin–orbit coupling rest on a further run, with no atom moved and the spins started along c. All the others leave it out. With Pa to Cm we haven't tested the coupling's effect on the formation energy against measurement, and it can differ much between functionals and between programs.", "The hull is built from a list of measured and predicted phases of these elements, in the same method. Most of those were relaxed by a learned potential and then loosely by DFT, which in a few left the potential's cell as it was.", "In our tests the cohesive energies of 22 transition metals missed by 0.4 eV per atom on average, and a compound carries its elements' errors in proportion.", "In our tests the cohesive energies of Th to Cm missed by up to 1 eV per atom.", "Without spin–orbit coupling, which lowers free atoms of Tl, Pb, Bi and Po, the cohesive energy is too high.", "Our list of phases has no other structure of this formula, so none was compared.", "A partly filled 5f shell has several states in r²SCAN, and a calculation can end in one that is up to 0.1 eV per atom above the lowest, with another gap and another ranking of the magnetic orders. In our tests, r²SCAN's volumes for metals with moments on uranium, plutonium or americium ran from 6% too small to 15% too large.", "The moments on neptunium are the spins alone, without the orbital moment, which opposes the spin and is usually as large or larger. The real moments on neptunium, and their order, may be quite different, and in many such metals they vanish.", "Neptunium has no stable isotope, so this crystal is radioactive.", "r²SCAN+rVV10 can give a metal moments that are too large, or that the real one lacks, and can choose the wrong order."], "caution": "Some of these results are doubtful; see the notes after them.", "structure": {"cell": {"a": 6.764}, "sites": [["Np", "4a", 0, 0, 0], ["Pd", "4c", 0.25, 0.25, 0.25], ["Bi", "4b", 0.5, 0.5, 0.5]], "relaxed_in": "r²SCAN+rVV10", "before_relaxation": {"source": "a calculated one, made by putting other elements into a structure from the Materials Project or the Crystallography Open Database and relaxing it with the learned potential PET-OMat", "space_group": "F-43m", "cell": {"a": 6.808}, "sites": [["Np", "4a", 0, 0, 0], ["Pd", "4c", 0.25, 0.25, 0.25], ["Bi", "4b", 0.5, 0.5, 0.5]]}}, "values": {"formation_energy_eV_per_atom": -0.716, "energy_above_hull_meV_per_atom": 0, "cohesive_energy_eV_per_atom": 4.69, "band_gap_eV": 0.0, "states_at_fermi_level_per_eV_per_atom": 0.04, "unenhanced_sommerfeld_coefficient_mJ_per_K2_per_mol_of_atoms": 0.09, "density_g_per_cm3": 11.86, "volume_Å3_per_atom": 25.78, "magnetic_order": "antiferromagnetic", "kind_of_order_is_decided_in_this_method": false, "net_moment_μB_per_formula_unit": 0.0, "formation_energy_with_spin_orbit_eV_per_atom": -0.64, "band_gap_with_spin_orbit_eV": 0.0, "states_at_fermi_level_with_spin_orbit_per_eV_per_atom": 0.06, "dimensions_of_bonding": 3, "is_polar": false, "nearest_neighbours_Å": {"Np–Pd": 2.93, "Pd–Bi": 2.93}, "neighbours": {"Np": "4 Pd at 2.93 Å and 6 Bi at 3.38 Å", "Pd": "4 Bi at 2.93 Å and 4 Np at 2.93 Å", "Bi": "4 Pd at 2.93 Å and 6 Np at 3.38 Å"}, "lowest_mixture_of_other_formulas": [{"formula": "NpPd3", "space_group": "Pm-3m", "share_of_atoms": 0.444, "formation_energy_eV_per_atom": -0.69}, {"formula": "NpBi2", "space_group": "Cmcm", "share_of_atoms": 0.333, "formation_energy_eV_per_atom": -0.481, "structure_is_from": "Alexandria"}, {"formula": "NpBi", "space_group": "Fm-3m", "share_of_atoms": 0.222, "formation_energy_eV_per_atom": -0.595, "structure_is_from": "the Materials Project"}], "energy_above_that_mixture_meV_per_atom": -117}, "notes_on_the_results": {"notes": ["The states at the Fermi level are averaged over about 0.1 eV. Its bands overlap so little that this average may be what gives it most of them, so they and the Sommerfeld coefficient are only rough.", "The formation energy is relative to α-Np, fcc Pd (ferromagnetic in r²SCAN+rVV10, unlike the real metal; the moments lower that metal by about 10 meV per Pd atom) and rhombohedral Bi.", "The relaxed crystal is itself among the listed phases, one from OQMD.", "The magnetic order is undecided, since the lowest states are too close to rank with confidence.", "Any gap is under 0.05 eV, as the valence and conduction bands touch or nearly do. DFT can miss strong correlation in the 5f bands of neptunium, so the real states at the Fermi level may be quite different.", "With spin–orbit coupling it has no gap, as the valence and conduction bands touch. Without it there is none, as they touch.", "Its bands, in r²SCAN+rVV10, touch or overlap only slightly, and that functional can close a real gap."]}, "run_times": {"relaxation_and_ground_state": ["r²SCAN+rVV10 single point, 5 runs (spin-polarised): from 15 s (3 atoms, 5×5×5 k-mesh) to 71 s (12 atoms, 128 k-points, light settings) on 4 vCPUs (Intel Xeon), summing to 3.5 min.", "r²SCAN+rVV10 single point (6 atoms, 1,372 k-points, spin-polarised): 50 s on 16 vCPUs (AMD EPYC).", "r²SCAN+rVV10 relaxation (3 atoms, 8×8×8 k-mesh, spin-polarised, 4 steps): 65 s on 4 vCPUs (Intel Xeon).", "r²SCAN+rVV10 relaxation (3 atoms, 14×14×14 k-mesh, spin-polarised, 4 steps): 44 s on 16 vCPUs (Intel Xeon).", "r²SCAN+rVV10 single point with band energies, 3 runs (6 atoms, 1,372 k-points, spin-polarised): from 51 s (bands at 3 k-points) to 83 s (bands at 154 k-points) on 16 vCPUs, summing to 3.4 min.", "r²SCAN+rVV10 single point with density of states (6 atoms, 108 k-points, 864-point k-mesh for the density of states, spin-polarised): 21 s on 16 vCPUs (Intel Xeon).", "r²SCAN+rVV10+SOC single point with density of states (6 atoms, 108 k-points, 864-point k-mesh for the density of states): 6.2 min on 16 vCPUs (Intel Xeon).", "r²SCAN+rVV10+SOC single point with band energies (6 atoms, 108 k-points, bands at 9 k-points): 3.4 min on 16 vCPUs (Intel Xeon).", "Together these used 4.3 vCPU-hours."]}}